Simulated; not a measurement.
{"material": "amorphous Co₃₇Fe₃₀B₂₈C₅", "nominal_atomic_percent": {"B": 28.0, "C": 5.0, "Co": 37.0, "Fe": 30.0}, "how_its_cells_were_made": "The learned potential PET-OMat-S 1.0 cooled 4 melts of about 100 atoms (starting temperature 2500 to 2700 K) at 69 to 73 K/ps, with its pressure corrected to DFT's, to 45% of their starting temperature, and then to 300 K in a few ps. VASP, in r²SCAN at one k-point, with collinear spin from a ferromagnetic start, then relaxed each glass's atoms and volume at 0 K. So fast a quench leaves more disorder than a real glass has, and the composition may really crystallise or unmix.", "cell": "Number 3 of 3. One cell's values scatter about the glass's.", "atoms_in_the_cell": {"B": 28, "C": 5, "Co": 38, "Fe": 30}, "structure": {"method": "A learned potential's quench, relaxed in r²SCAN by VASP.", "cubic_cell_side_angstrom": 9.796, "positions_angstrom": {"B": [[2.9, 0.13, 5.33], [8.11, 8.43, 7.59], [0.55, 2.72, 1.02], [5.69, 3.31, 2.12], [3.64, 5.9, 3.46], [1.62, 3.88, 4.73], [9.02, 3.29, 2.05], [0.92, 7.14, 5.51], [8.29, 2.66, 4.88], [3.04, 1.83, 2.94], [5.97, 8.46, 1.49], [6.27, 1.75, 7.27], [8.85, 6.57, 2.24], [2.13, 9.7, 8.69], [5.69, 8.93, 9.41], [0.87, 6.71, 2.33], [1.23, 7.01, 7.36], [1.05, 9.3, 0.28], [8.05, 8.41, 4.2], [8.83, 5.72, 0.51], [7.41, 9.7, 5.33], [8.57, 7.28, 9.0], [6.1, 5.38, 9.57], [7.56, 4.36, 4.58], [9.71, 2.35, 7.54], [0.29, 9.53, 1.99], [6.92, 1.4, 4.58], [0.4, 0.66, 7.1]], "C": [[4.61, 3.23, 5.12], [5.45, 6.87, 6.62], [3.16, 4.71, 7.19], [1.32, 0.41, 5.73], [3.68, 4.84, 0.78]], "Co": [[1.72, 3.46, 7.84], [4.17, 9.39, 0.84], [4.06, 9.24, 8.14], [1.14, 5.2, 6.26], [5.08, 5.29, 7.82], [5.62, 1.27, 9.16], [2.12, 8.47, 1.92], [3.29, 1.68, 9.13], [5.64, 4.53, 3.91], [4.28, 1.86, 1.45], [2.89, 5.32, 8.95], [7.41, 2.72, 3.06], [0.16, 8.73, 8.33], [6.86, 5.47, 6.15], [5.17, 2.05, 3.67], [6.39, 3.04, 5.69], [4.38, 7.62, 2.53], [2.3, 3.48, 0.53], [1.55, 5.74, 3.9], [0.16, 8.05, 3.51], [4.47, 8.62, 5.82], [0.52, 5.89, 8.87], [7.0, 7.84, 5.82], [6.76, 7.05, 3.19], [7.67, 9.13, 9.61], [8.93, 1.34, 1.35], [2.02, 8.65, 6.72], [9.77, 7.71, 0.84], [7.17, 6.85, 0.79], [7.83, 5.38, 8.61], [9.45, 4.06, 4.04], [7.74, 4.99, 2.48], [5.33, 5.36, 1.68], [3.75, 0.05, 3.43], [2.31, 7.72, 9.23], [2.95, 2.33, 4.8], [0.42, 4.87, 1.64], [2.49, 1.28, 7.05]], "Fe": [[4.85, 3.59, 9.78], [6.46, 7.29, 8.19], [1.93, 1.04, 1.38], [7.24, 3.49, 0.66], [1.38, 0.43, 3.78], [8.98, 6.67, 6.93], [3.47, 4.76, 5.29], [3.46, 3.93, 2.74], [6.4, 9.58, 7.39], [9.44, 8.94, 5.78], [8.72, 6.29, 4.59], [4.83, 1.07, 5.86], [8.8, 4.03, 6.61], [6.7, 3.51, 8.06], [8.17, 1.41, 6.43], [8.77, 0.71, 3.74], [2.67, 6.19, 1.58], [6.45, 0.91, 1.63], [3.41, 6.75, 6.99], [0.83, 1.46, 9.09], [6.02, 9.26, 3.78], [0.54, 2.26, 5.52], [4.57, 7.06, 0.01], [1.23, 2.78, 2.95], [5.04, 6.65, 4.74], [4.24, 3.02, 7.19], [8.05, 1.52, 8.84], [9.41, 3.65, 9.22], [2.7, 7.76, 4.31], [8.02, 8.83, 2.12]]}}, "density": {"method": "The volume that VASP's r²SCAN gave after the learned potential's quench.", "known_error": "Against 31 measured amorphous metals it was 3% high on average, and its root-mean-square error in a change was 9%.", "g_per_cm3": 7.56}}